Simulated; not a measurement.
{"material": "amorphous Si₄O₅N₂", "defect": "Ta in place of Si", "method": "These results are calculated by density functional theory, in the hybrid HSE06 unless a key names another functional. The film is modelled by 6 periodic cells, with no surface, which were chosen from 32 for a low energy, a wide gap and few dangling bonds. First learned NEP potentials quenched them from the melt at about 4 K/ps and a chosen density, with springs against gas molecules, and the learned PET-MAD-S 1.6 annealed those. r²SCAN then aged each by keeping whichever of over 100 local disturbances lowered it, and r²SCAN+rVV10 relaxed it to zero stress. Plain r²SCAN then relaxed its atoms once more. Each site is a random Si atom of a cell. The film only relaxes about the defect, and isn't melted or annealed with it, so an impurity that was there during growth may be bonded otherwise. Our plane-wave PAW DFT code relaxed each charge at fixed volume and spin, first in r²SCAN (500 eV) from distorted starts and from the neighbouring charges' structures, and then in HSE06 (450 eV) from the best of those, at the k-point (¼, ¼, ¼), with Γ too for the band edges. Spin–orbit coupling and zero-point motion are left out. Charged cells have Kumagai and Oba's correction, and vertical levels that of Gake et al., both in our own code, with the film's dielectric constants from perturbation theory in r²SCAN, at Γ in one to three of its cells.", "known_error": "In our tests, mostly on vacancies, H and main-group guests in oxides and nitrides, a site's thermodynamic level in HSE06 moved by 0.05 eV in VASP at the same structures (root mean square), by 0.2 in a cell four times as large, and by 0.2 with 60% more starts, which moved a mean of six sites by 0.1. Most hardly moved, and a few by 1 eV or more. Those starts moved HSE06's vertical levels by 0.4 eV, and formation energies in both HSE06 and r²SCAN by 0.2, apart from two sites in Si₃N₄. Where we compared them, HSE06's gaps of such cells lay from about 1.5 eV under measured ones (SiO₂ and AlN) to about 1 over (Nb₂O₅), so whether a level near an edge is in a real film's gap isn't settled.", "check_against_measurements": "We found no measured level of an identified defect in an amorphous nitride. In HSE06, eleven vertical levels in amorphous oxides were 0.9 eV from measured absorption, photoemission and detrapping energies (root mean square), which misses our bar of 0.6, though an absorption also has the attraction that these leave out. The error in a change was 1.2 eV, against 2.1 for predicting none. HSE06's thermodynamic levels in two silicate glasses failed against redox potentials in melts: under 80% of pairs were in order, and changes were worse than predicting none. A melt compensates each charge and these cells don't, and the errors follow the defect's charge, by about 1 eV for each unit.", "warnings": ["Some of these results are doubtful; see the notes after them."], "definitions": "A level is the Fermi level at which two relaxed charges are equal in energy, whatever barrier lies between them. A vertical level keeps the atoms of its first charge, and has no attraction between electron and hole. Each method's edges are its own highest filled and lowest empty levels of the same cell with nothing added. They can be tail states, and they and the film's own traps can lie on the miscoordinated atoms that a fast quench leaves. U is the level at which a charge gains an electron less that at which it loses one. It is given only at sites where every carrier is on or beside the defect, and the spin on the Ta changes in both steps with no bond between anions made or broken, so its mean needn't be the difference of the mean levels. A carrier counts as spread if under about half of it lies in a sphere of 15 atoms' volume. So small a cell can't hold a shallow, hydrogen-like state. A state with no unpaired electron is spin-restricted. Each method has its own state of each charge, which is the lowest that it found, except that one with a spread carrier has to be 0.7 eV lower to count, and one with a carrier trapped elsewhere 0.5 eV. Charges that weren't tried can be lower, as the film itself can trap further carriers. A bond is any contact within 0.45 Å of the covalent radii's sum that no third atom bridges at over 80°. Formation energies have the Fermi level at the method's own valence edge, and exchange atoms with bcc Ta and Si. They leave out what the glass itself gained, where undoing the defect shows a gain. If the Ta held all the change, its formal valence would be the charge plus 4. An atom's spin or share is that in its Voronoi cell.", "charges_tried": ["+1", "0", "−1"], "site": "1 of 6", "place_angstrom": [1.97, 8.3, 1.23], "bonds_of_the_Si_that_was_there_in_r2scan": "O at 1.61, O at 1.65, N at 1.72, N at 1.76 Å", "the_host_cells_atoms_by_number_of_bonds_in_r2scan": {"N": {"3": 20}, "O": {"2": 50}, "Si": {"4": 40}}, "structure_before_relaxing_made_from_the_r2scan_host": {"lattice_angstrom": [[11.574, -0.04, 0.203], [-0.044, 11.236, -0.075], [0.204, -0.074, 11.599]], "positions_angstrom": {"N1": [2.67, 6.9, 1.96], "N2": [1.54, 3.91, 9.04], "N3": [3.67, 4.65, 10.01], "N4": [10.98, 0.37, 2.3], "N5": [0.62, 5.3, 3.11], "N6": [0.27, 7.25, 7.81], "N7": [1.15, 5.14, 0.28], "N8": [6.5, 8.74, 4.16], "N9": [10.29, 5.96, 1.54], "N10": [2.75, 3.07, 4.61], "N11": [1.92, 1.65, 2.44], "N12": [7.87, 10.14, 11.27], "N13": [1.7, 2.28, 6.72], "N14": [1.36, 7.11, 5.52], "N15": [8.42, 1.54, 7.54], "N16": [3.26, 4.47, 2.18], "N17": [1.49, 9.8, 2.0], "N18": [11.43, 2.34, 4.51], "N19": [8.1, 7.32, 2.9], "N20": [2.43, 0.16, 0.03], "O21": [5.03, 6.6, 9.18], "O22": [5.14, 10.23, 11.0], "O23": [9.09, 9.21, 4.62], "O24": [10.49, 8.68, 2.41], "O25": [7.11, 7.86, 7.9], "O26": [2.79, 9.64, 9.6], "O27": [0.71, 4.52, 5.67], "O28": [4.56, 1.7, 6.12], "O29": [4.95, 10.43, 5.58], "O30": [8.1, 6.98, 5.73], "O31": [11.71, 1.29, 11.48], "O32": [6.52, 8.1, 10.41], "O33": [8.93, 1.25, 0.52], "O34": [4.67, 2.24, 2.72], "O35": [6.33, 2.94, 8.44], "O36": [5.36, 6.6, 2.75], "O37": [9.65, 4.29, 3.81], "O38": [0.66, 7.75, 0.39], "O39": [8.67, 1.97, 4.79], "O40": [6.57, 4.82, 10.17], "O41": [9.39, 6.57, 8.12], "O42": [7.19, 5.27, 7.56], "O43": [3.96, 11.08, 2.03], "O44": [6.07, 8.76, 1.37], "O45": [10.72, 8.95, 6.55], "O46": [6.19, 0.11, 3.42], "O47": [8.95, 7.99, 0.44], "O48": [11.11, 3.14, 2.02], "O49": [4.96, 9.07, 8.33], "O50": [9.83, 3.55, 6.44], "O51": [6.29, 0.99, 0.99], "O52": [2.81, 6.11, 7.8], "O53": [3.79, 3.86, 7.25], "O54": [8.78, 3.76, 8.95], "O55": [-0.03, 10.13, 4.14], "O56": [10.63, 6.48, 5.3], "O57": [3.46, 11.07, 7.55], "O58": [9.87, 8.58, 9.67], "O59": [10.29, 10.28, -0.01], "O60": [2.61, 8.63, 7.2], "O61": [1.62, 1.22, 9.22], "O62": [2.36, 2.65, 11.34], "O63": [7.38, 11.01, 5.55], "O64": [10.97, 2.32, 8.45], "O65": [6.02, 0.39, 7.92], "O66": [7.38, 1.24, 10.1], "O67": [10.99, 6.29, 10.4], "O68": [3.18, 8.76, 0.27], "O69": [9.99, 0.11, 6.04], "O70": [4.81, 6.0, 0.34], "Si71": [4.82, 0.29, 6.83], "Si72": [9.46, 7.47, 1.89], "Si73": [10.55, 7.19, 9.12], "Si74": [10.32, 9.93, 5.36], "Si75": [7.99, 6.66, 7.31], "Si76": [7.72, 0.6, 11.55], "Si77": [11.48, 6.28, 0.26], "Si78": [3.31, 2.71, 6.21], "Si79": [10.71, 4.64, 2.61], "Si80": [1.83, 5.39, 1.9], "Si81": [9.33, 9.21, 11.08], "Si82": [0.55, 5.83, 4.74], "Si83": [7.03, 1.47, 8.54], "Si84": [4.16, 6.0, 1.83], "Si85": [5.09, 5.49, 10.39], "Si86": [9.56, 2.81, 7.87], "Si87": [7.22, 4.23, 8.8], "Si88": [0.19, 1.89, 2.67], "Si89": [10.39, 0.54, 0.69], "Si90": [3.44, 9.58, 8.15], "Si91": [3.52, 10.02, 10.98], "Si92": [2.18, 4.1, 10.68], "Si93": [6.43, 7.84, 2.67], "Si94": [6.4, 9.29, 11.47], "Si95": [2.42, 0.09, 1.76], "Si96": [11.45, 9.98, 2.73], "Si97": [1.88, 7.21, 7.16], "Si98": [5.89, 7.92, 8.93], "Si99": [1.03, 2.44, 8.3], "Si100": [5.31, 0.81, 2.28], "Si101": [11.34, 7.48, 6.39], "Si102": [2.99, 4.64, 8.42], "Si103": [8.55, 0.85, 5.99], "Si104": [1.13, 3.0, 5.26], "Si105": [1.7, 1.26, 10.84], "Si106": [8.04, 8.01, 4.49], "Si107": [6.23, 10.35, 4.61], "Si108": [3.19, 2.88, 2.95], "Si109": [9.87, 3.07, 4.88], "Ta110": [1.97, 8.3, 1.23]}}, "gap_in_hse06_ev": 5.95, "gap_in_r2scan_ev": 4.99, "levels": [{"charges": "+1/0", "above_valence_edge_in_hse06_ev": 3.49, "below_conduction_edge_in_hse06_ev": 2.45, "above_valence_edge_in_r2scan_ev": 2.86}, {"charges": "0/−1", "above_valence_edge_in_hse06_ev": 4.69, "below_conduction_edge_in_hse06_ev": 1.26, "above_valence_edge_in_r2scan_ev": 3.93}], "vertical_levels": [{"from_charge": "+1", "to_charge": "0", "above_valence_edge_in_hse06_ev": 4.66, "below_conduction_edge_in_hse06_ev": 1.29}, {"from_charge": "0", "to_charge": "+1", "above_valence_edge_in_hse06_ev": 2.35, "below_conduction_edge_in_hse06_ev": 3.6}, {"from_charge": "0", "to_charge": "−1", "above_valence_edge_in_hse06_ev": 6.05, "below_conduction_edge_in_hse06_ev": -0.11, "notes_on_hse06": ["Here it lies within the conduction band."]}, {"from_charge": "−1", "to_charge": "0", "above_valence_edge_in_hse06_ev": 2.71, "below_conduction_edge_in_hse06_ev": 3.24}], "u_by_charge_in_hse06_ev": {"0": 1.19}, "states_in_hse06": [{"charge": "+1", "unpaired_electrons": 0, "lowest_of_the_charges_tried_at_fermi_levels": "below 3.49 eV", "formation_energy_in_r2scan_ev": -0.59, "correction_included_in_hse06_ev": 0.51, "bonds_of_the_added_Ta": "O at 1.80, O at 1.86, N at 1.91, N at 1.96 Å", "unpaired_electrons_tried_in_either_method": [0], "starts": {"HSE06": 1, "r²SCAN": 7}, "largest_force_ev_per_angstrom": 0.026, "relaxed_positions_of_atoms_that_moved_over_0.15_angstrom": {"N17": [1.49, 10.02, 2.12], "O24": [10.71, 8.64, 2.41], "O38": [0.48, 7.65, 0.08], "O67": [10.82, 6.06, 10.33], "Si77": [11.35, 6.11, 0.16], "Ta110": [1.79, 8.3, 1.22]}}, {"charge": "0", "unpaired_electrons": 1, "carriers": "on or beside the defect", "lowest_of_the_charges_tried_at_fermi_levels": "above 3.49 eV and below 4.69 eV", "formation_energy_in_r2scan_ev": 2.27, "bonds_of_the_added_Ta": "O at 1.90, O at 1.91, N at 2.00, N at 2.00, O at 2.68 Å", "atoms_with_most_spin": [{"atom": "Ta110", "spin": 0.67}], "unpaired_electrons_tried_in_either_method": [1], "starts": {"HSE06": 1, "r²SCAN": 10}, "largest_force_ev_per_angstrom": 0.045, "relaxed_positions_of_atoms_that_moved_over_0.15_angstrom": {"N17": [1.47, 10.07, 2.15], "O24": [10.73, 8.65, 2.39], "O38": [0.39, 7.7, -0.1], "O67": [10.75, 6.0, 10.32], "Si77": [11.35, 6.14, 0.13], "Si96": [11.43, 10.13, 2.83], "Ta110": [1.62, 8.31, 1.21]}}, {"charge": "−1", "unpaired_electrons": 0, "carriers": "on or beside the defect", "lowest_of_the_charges_tried_at_fermi_levels": "above 4.69 eV", "formation_energy_in_r2scan_ev": 6.19, "correction_included_in_hse06_ev": 0.16, "bonds_of_the_added_Ta": "O at 1.91, O at 1.93, N at 2.00, N at 2.05 Å", "other_minima": [{"uncorrected_energy_over_this_in_hse06_ev": 0.17, "unpaired_electrons": 0}, {"uncorrected_energy_over_this_in_hse06_ev": 0.36, "unpaired_electrons": 2}], "unpaired_electrons_tried_in_either_method": [0, 2], "starts": {"HSE06": 3, "r²SCAN": 14}, "largest_force_ev_per_angstrom": 0.022, "relaxed_positions_of_atoms_that_moved_over_0.15_angstrom": {"N1": [2.89, 6.86, 1.97], "N17": [1.45, 9.95, 2.0], "N20": [2.54, 0.28, 0.01], "O22": [5.05, 10.08, 11.18], "O26": [2.68, 9.89, 9.63], "O36": [5.5, 6.43, 2.8], "O38": [0.37, 7.82, 0.03], "O44": [6.07, 8.59, 1.38], "O49": [4.85, 9.04, 8.44], "O60": [2.5, 8.65, 7.33], "O67": [10.81, 6.08, 10.35], "O68": [3.24, 8.09, -0.54], "O70": [4.96, 5.83, 0.38], "Si84": [4.29, 5.87, 1.86], "Si91": [3.4, 9.81, 11.1], "Ta110": [2.02, 8.31, 0.91]}}], "notes_on_the_results": {"warnings": ["HSE06 often shares a hole between two O in silica, as at five of our six sites of Al there, where spin resonance finds it on one."]}}